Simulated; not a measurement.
{"formula": "InTe5", "space_group": "Cm", "property": "relaxed structure and formation energy", "method": {"name": "r²SCAN+rVV10", "program": "dft", "known_error": "On compounds with a large volume per atom in our tests, it missed measured formation enthalpies by 0.06 eV per atom and volumes by 1.7% on average. Its competing phases and elements may have used any of our builds. Put on one zero, their energies agreed within 0.13 meV per atom in nine of ten, but about one magnetic run in fifty ended in another state."}, "notes": ["A learned potential took the relaxation's first steps, and DFT finished it. No distortion of lower symmetry was looked for, except any that an order of spins or orbitals brings, so the crystal may be unstable against one.", "The values with spin–orbit coupling rest on a further run, with no atom moved. All the others leave it out.", "The hull is built from a list of measured and predicted phases of these elements, in the same method. Most of those were relaxed by a learned potential and then loosely by DFT, which in a few left the potential's cell as it was.", "The states at the Fermi level are averaged over about 0.1 eV.", "A label such as Te1 counts that element's sites, in the structure's order.", "The formation energy is relative to fcc In and trigonal Te.", "Our list of phases has no other structure of this formula, so none was compared."], "caution": "Some of these results are doubtful; see the notes after them.", "structure": {"cell": {"a": 7.646, "b": 4.275, "c": 11.483, "beta": 91.01}, "sites": [["In", "2a", 0, 0, 0], ["Te", "2a", 0.0676, 0, 0.4991], ["Te", "2a", 0.3209, 0, 0.8567], ["Te", "2a", 0.3675, 0, 0.3366], ["Te", "2a", 0.6576, 0, 0.1462], ["Te", "2a", 0.7026, 0, 0.6614]], "relaxed_in": "r²SCAN+rVV10", "before_relaxation": {"source": "a calculated one from the Alexandria database", "space_group": "Cm", "cell": {"a": 7.706, "b": 4.444, "c": 11.19, "beta": 90.04}, "sites": [["In", "2a", 0, 0, 0], ["Te", "2a", 0.009, 0, 0.4999], ["Te", "2a", 0.3316, 0, 0.8507], ["Te", "2a", 0.3378, 0, 0.3378], ["Te", "2a", 0.6649, 0, 0.1493], ["Te", "2a", 0.6719, 0, 0.6621]]}}, "values": {"formation_energy_eV_per_atom": -0.083, "energy_above_hull_meV_per_atom": 97, "cohesive_energy_eV_per_atom": 2.61, "band_gap_eV": 0.0, "states_at_fermi_level_per_eV_per_atom": 0.62, "unenhanced_sommerfeld_coefficient_mJ_per_K2_per_mol_of_atoms": 1.46, "density_g_per_cm3": 6.66, "volume_Å3_per_atom": 31.28, "magnetic_order": "none", "formation_energy_with_spin_orbit_eV_per_atom": -0.088, "band_gap_with_spin_orbit_eV": 0.0, "states_at_fermi_level_with_spin_orbit_per_eV_per_atom": 0.6, "dimensions_of_bonding": 3, "is_polar": true, "nearest_neighbours_Å": {"In–Te": 2.96, "Te–Te": 2.98}, "neighbours": {"In": "6 Te at 2.96 to 3.13 Å [InTe₆ octahedron, angles 85 to 94°]", "Te1": "6 Te at 2.98 to 3.38 Å", "Te2": "3 In (1 at 2.98 and 2 at 3.01 Å) and 2 Te at 3.22 Å", "Te3": "6 Te at 2.98 to 3.44 Å", "Te4": "3 In (2 at 2.96 and 1 at 3.13 Å) and 3 Te (1 at 3.14 and 2 at 3.44 Å)", "Te5": "5 Te (2 at 3.01, 2 at 3.22 and 1 at 3.38 Å)"}, "lowest_mixture_of_other_formulas": [{"formula": "In2Te5", "space_group": "I4/m", "share_of_atoms": 0.583, "formation_energy_eV_per_atom": -0.309, "structure_is_by_analogy": true}, {"formula": "Te", "share_of_atoms": 0.417}], "energy_above_that_mixture_meV_per_atom": 97}, "notes_on_the_results": {"notes": ["The crystal's relaxation moved far from the starting structure.", "Through its 6 Te, In shares edges with 6 In.", "No moments survive from a start with parallel spins."]}, "run_times": {"relaxation_and_ground_state": ["The learned potential PET-MAD, first guess at the structure, which DFT may not use (6 atoms): 15 s on 4 vCPUs (AMD EPYC).", "r²SCAN+rVV10 single point, 2 runs (6 atoms): 13 s (48 k-points, spin-polarised) and 13 s (192 k-points, light settings) on 4 vCPUs (AMD EPYC).", "r²SCAN+rVV10 single point (6 atoms, 192 k-points, spin-polarised, light settings): 9 s on 16 vCPUs (AMD EPYC).", "r²SCAN+rVV10 relaxation, 2 runs (6 atoms): 29 s (225 k-points, 11 steps) and 48 s (576 k-points, 10 steps) on 16 vCPUs (AMD EPYC).", "r²SCAN+rVV10 single point with band energies (6 atoms, 243 k-points, bands at 338 k-points): 16 s on 16 vCPUs (AMD EPYC).", "r²SCAN+rVV10 single point with density of states (6 atoms, 128 k-points, 1,024-point k-mesh for the density of states): 14 s on 16 vCPUs (AMD EPYC).", "r²SCAN+rVV10+SOC single point with density of states (6 atoms, 128 k-points, 1,024-point k-mesh for the density of states): 45 s on 16 vCPUs (AMD EPYC).", "Together these used 46 vCPU-minutes."]}}